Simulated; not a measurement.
{"molecule": "AlCl(PH3)", "what": "The cross section and rate for the ionisation of chloro(phosphine)aluminium by electrons, with its polarisability, in the gas", "formula": "H3AlClP", "ligands": {"PH3": "phosphine"}, "about": "Each species is calculated as one molecule in vacuum, in its lowest form found. Molecules are chosen to fill series, and some have never been made.", "series": ["The ions of MCl(PH3), in the gas", "The ions of Al(PH3)X, in the gas", "The ions of AlClL (L neutral), in the gas", "The ions of AlClₙ(PH3), in the gas"], "method": {"structure": "The lowest form found of the neutral, a singlet, from starts that the learned potential OrbMol-v2 proposed. It was relaxed in ωB97X-D3(BJ), in PySCF.", "cross_section": "The binary-encounter-Bethe (BEB) model of Kim and Rudd (Phys. Rev. A 50, 3954), a formula with no fitted constant, on the binding and kinetic energies of Hartree–Fock orbitals from PySCF 2.15.1. Those are in def2-TZVP. The level with the largest share (95%) of the orbital that ωB97X-D3(BJ)'s ion lacks is moved to ωB97M-V's vertical ionisation energy, as is any that lies above that, and the others keep Hartree–Fock's energies, which are often too deep. The rates depend strongly on those levels, so they're rougher than the peak. It's the total over all the ions that a collision gives, but leaves out excitation followed by autoionisation. Orbitals of like energies are listed together. Atoms beyond Ne have that basis uncontracted, and SBKJC core potentials, after Huo and Kim (Chem. Phys. Lett. 319, 576). Ionisation from those cores is left out.", "on_G₀W₀'s_levels": "The same sum, on ωB97X-D3(BJ)'s orbitals in that basis, with their binding energies from PySCF's G₀W₀ (density-fitted, by analytic continuation), and with no level moved. Each estimates a band of the photoelectron spectrum, without spin–orbit coupling, though beyond about 20 eV a real band often breaks up into satellites. Levels that DFT puts deeper than 40 eV only keep DFT's energies, and are marked so. A level's make-up is Löwdin's, in the free atoms' orbitals.", "dipole_and_polarisability": "ωB97M-V without its VV10 term, in PySCF, with all electrons in x2c-TZVPPall and diffuse functions. The polarisability is the electronic part alone, from the dipole in small static fields."}, "checks_against_measurements": ["On 13 measured peak cross sections of main-group molecules (etchants, CO2 and halides of Si, Ga, Ge and Sn), BEB on Hartree–Fock's levels is off by a mean of 1.54 Å² (20.6%), and it misses the limits that were set beforehand (20% in values, 50% in their differences, and 85% of those with the right sign). Its mean signed error is -9.8%, and its largest is 3.71 Å². Its differences between related molecules are 38% off, and 10 of the 11 that are clearly not zero have the right sign. On those 13, BEB on G₀W₀'s levels is off by 22.7%, and misses the limits too. On 7 more (alcohols, oxides of nitrogen and C2H2), which are too few to judge, the two are off by 12.5% and 20.6%, or 16.1% and 19.5% with a rough value for SiMe4.", "The rates, and the cross sections away from the peak, aren't checked.", "On 240 measured photoelectron bands up to 20 eV, of 50 small closed-shell molecules with no metal (matched in order), G₀W₀ is off by a mean of 0.24 eV (1.6%) and at most 1.0 eV, which passes the limit of 3% that was set beforehand. On 58 measured first bands of closed shells, many with heavy atoms, G₀W₀ is off by a mean of 0.15 eV (1.3%) and at most 0.5 eV, which passes the limit of 3% that was set beforehand. Radicals' aren't checked.", "On 16 measured polarisabilities (of hydrides, halides, three metallocenes and OsO4), ωB97M-V is off by a mean of 0.31 Å³ (3.6%), which passes the limit of 6% that was set beforehand, as do its trends. It had no case like this one, so this counts as unchecked."], "vertical_ionisation_energy_eV": {"ωB97M-V": 8.47, "PBE0-D3(BJ)": 8.25, "r²SCAN-D4": 8.07, "B2GP-PLYP-D3(BJ)": 8.31, "CCSD(T)": 8.47}, "Hartree–Fock_orbitals_[binding_eV,kinetic_eV,electrons]": [[8.2, 10.3, 2, "moved to the ionisation energy"], [11.2, 17.0, 2], [12.2, 21.6, 2], [12.4, 19.8, 2], [14.5, 17.6, 2], [15.0, 16.5, 4], [23.9, 10.1, 2], [28.7, 14.1, 2]], "BEB_cross_section_Å²": {"10 eV": 0.536, "12 eV": 1.3, "15 eV": 3.04, "20 eV": 6.14, "30 eV": 9.6, "50 eV": 11.7, "70 eV": 11.6, "100 eV": 10.7, "200 eV": 7.81, "500 eV": 4.31, "1000 eV": 2.54}, "its_peak": {"eV": 58, "Å²": 11.7}, "BEB_rate_coefficient_for_Maxwellian_electrons_m³_per_s": {"kT = 2 eV": {"value": 7e-16, "with_the_methods'_highest_and_lowest_ionisation_energies": [7e-16, 8.8e-16]}, "kT = 3 eV": {"value": 4.4e-15, "with_the_methods'_highest_and_lowest_ionisation_energies": [4.4e-15, 5.2e-15]}, "kT = 5 eV": {"value": 2.4e-14, "with_the_methods'_highest_and_lowest_ionisation_energies": [2.4e-14, 2.6e-14]}, "kT = 10 eV": {"value": 1e-13, "with_the_methods'_highest_and_lowest_ionisation_energies": [1e-13, 1.1e-13]}}, "on_G₀W₀'s_levels": {"G₀W₀_levels_[binding_eV,kinetic_eV,electrons,make-up]": [[8.5, 11.4, 2, "59% Al 3s"], [10.8, 18.6, 2, "45% Cl 3p, 37% P 3p"], [11.5, 21.7, 2, "94% Cl 3p"], [11.8, 18.8, 2, "61% Cl 3p, 23% P 3p"], [13.7, 16.7, 2, "55% Cl 3p, 22% Al 3s"], [14.3, 16.2, 2, "41% P 3p, 41% H 1s"], [14.3, 16.5, 2, "50% H 1s, 46% P 3p"], [21.4, 10.1, 2, "57% P 3s, 38% H 1s"], [24.1, 14.1, 2, "86% Cl 3s"]], "BEB_cross_section_Å²": {"10 eV": 0.488, "12 eV": 1.37, "15 eV": 3.43, "20 eV": 6.72, "30 eV": 10.5, "50 eV": 12.6, "70 eV": 12.5, "100 eV": 11.4, "200 eV": 8.33, "500 eV": 4.57, "1000 eV": 2.69}, "its_peak": {"eV": 56, "Å²": 12.7}, "BEB_rate_coefficient_for_Maxwellian_electrons_m³_per_s": {"kT = 2 eV": 7.2e-16, "kT = 3 eV": 4.8e-15, "kT = 5 eV": 2.6e-14, "kT = 10 eV": 1.1e-13}, "agreement": "Its first level, at 8.53 eV, is 1% above ωB97M-V's vertical ionisation energy. Its peak is 8% above that on Hartree–Fock's levels, and its rate at kT = 3 eV is 7% above theirs."}, "in_ωB97M-V": {"dipole_moment_D": 2.36, "mean_polarisability_Å³": 12.9}, "atoms_in_ωB97X-D3(BJ)_Å": "Al 0.000 0.000 0.000; Cl 1.834 -1.125 -0.345; P 0.572 -1.386 2.716; H 0.780 -2.753 2.439; H 1.915 -1.090 3.023; H 0.137 -1.560 4.051", "run_times": ["ωB97X-D3(BJ) relaxations of a neutral species, with its vibrations, and its single points in four functionals and with spin–orbit coupling, and its ions at that structure, its Hartree–Fock orbitals and its dipole in small fields, in PySCF (6 atoms): 252 s on 4 vCPUs (AMD EPYC).", "ωB97X-D3(BJ) single points of a neutral and its cation, with the neutral's Hartree–Fock orbitals and G0W0 levels, in PySCF (6 atoms): 40 s on 4 vCPUs (Intel Xeon)."]}